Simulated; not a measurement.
{"material": "rutile TiO₂ with 1 Zr for Ti in 8 formula units, as a (110) film clamped to the lattice of SnO₂", "wanted": "its permittivity, soft modes and gap, as a capacitor's dielectric", "series": ["rutile TiO₂ with 1 Zr for Ti in 8 formula units, as a (110) film clamped to the lattice of an electrode: the electrode changes", "rutile TiO₂ with 1 Zr for Ti in 8 formula units, as a (hkl) film clamped to the lattice of SnO₂: the film's plane changes", "rutile TiO₂ with 1 M for Ti in 8 formula units, as a (110) film clamped to the lattice of SnO₂: M changes"], "method": "Plane-wave PAW DFT in VASP 6.6.1 (a patched build, r10 and r13), at 0 K and without spin, in a neutral periodic cell, Ti₇ZrO₁₆. It has a cutoff of 600 eV, mostly the GW potentials, a correction for Pulay stress, and 16 k-points, moved a quarter of a step off Γ. The learned potential PET-MAD searched for distortions from 33 shaken starts, and PBEsol relaxed its lowest 3 minima and went on from the lowest. Each functional relaxed the atoms and the lattice itself, and went on downhill wherever a vibration at Γ was unstable, alone or with a strain, whose stiffness was taken from the learned potential. So only distortions with this cell's period were tried. The film is a bulk cell with no surfaces, which can stretch and shear out of its plane. Its strain is counted from the stress-free cell's lattice in the same functional, with the shear that its dopants' order gives it, and is positive in tension. The electrode gives only its lattice, which is relaxed in that functional without spin. The misfit is between the two crystals' lattices, each averaged to its ideal phase's symmetry. Force constants are by central differences: along all 69 directions in PBEsol, and along the soft and polar ones (14 in r²SCAN+rVV10 and 19 in the LDA) in the others, with PBEsol's between the rest. Optical permittivities and Born charges are by perturbation theory, which VASP doesn't have for meta-GGAs. So each permittivity that is labelled r²SCAN+rVV10 has that functional's structure and forces, but PBEsol's optical part and Born charges on that structure. For fields of 1 MV/cm, the atoms are relaxed at fixed strain under the field's forces on their zero-field Born charges, with the symmetry that the field leaves. Gaps are on a finer mesh through Γ. A hybrid's is for the r²SCAN+rVV10 structure, as PBEsol's gap there plus the hybrid's change from it on a coarse mesh. The dielectric-dependent hybrid is PBE0 with its share of exact exchange set to 1 over PBEsol's mean optical permittivity there. In the LDA the force constants and the relaxations in a field have a real-space grid twice as fine as the structure's, since the force on Zr is sensitive to it.", "definitions": "Permittivities are relative and at fixed strain, for one domain with classical ions at 0 K, and have no part from moving walls, hopping defects or carriers. a, b and c are the conventional axes of the ideal rutile structure, as this cell deforms them. Where it shears them, values along a, b and c are along the three perpendicular directions that lie nearest to them. A mean is a third of the trace. A numerical range is for every force constant being 0.1 eV/Å² stiffer or softer, and a permittivity is given as over a value where a direction that carries a dipole is too flat to resolve. The permittivity between two fields is the change in electric displacement over the change in field, each applied to the relaxed cell. An axis's soft mode is the lowest transverse vibration that gives at least a tenth of the ions' permittivity along it, or else the one that gives most. Where several give about a tenth, a slight change in the forces can change which that is. Even with no strain, a film's plane can split equal vibrations, and so their share. A negative frequency is an imaginary one. A polar distortion is one that allows a polarisation which the ions on their ideal sites wouldn't, and may be only a dopant's off-centring. Shifts are from the nearest ideal sites, less the anions' mean shift. Their polarisation has no part from the electrons, and includes that of the atoms that move around a dopant or vacancy, which isn't ferroelectricity. Space groups hold within 0.012 Å, and coordinations are Hoppe's effective ones. A cell's framework is the bonds of the cations on Ti's sites, up to 1.3 times each one's mean length. The cell counts as its phase while it keeps most of the ideal framework's bonds, gains few others, and keeps roughly its shape, so it may be tilted, distorted, or rebuilt around a dopant.", "known_errors": ["Against measurements, where the first method is judged by marks that were set beforehand. In these checks alone, a cell with any polar distortion counts as having a 1/ε of 0, since none of the measured crystals is ferroelectric.", "1/ε of rutile, anatase, SnO₂ and GeO₂ at room temperature, in r²SCAN+rVV10, PBEsol and the LDA: 7 values are off by a mean 27%, 31% and 21%, or with signs −23%, −31% and −19% (mark 20%). That misses.", "1/ε of rutile, titanates and BaZrO₃ under 50 K, in r²SCAN+rVV10, PBEsol and the LDA: 6 values are off by a mean 32%, 49% and 31%, or with signs −27%, −49% and −2.7% (mark 20%). That misses.", "1/ε between undoped oxides or their axes, in r²SCAN+rVV10, PBEsol and the LDA: 20 changes are off by 23%, 24% and 26% of their mean size (mark 50%); the sign is right in 20, 20 and 20 of 20 (mark 80%). That passes. Scored again afterwards, with each polar cell's own permittivity: 20 changes are off by 24%, 26% and 26% of their mean size; the sign is right in 20, 19 and 20 of 20.", "1/ε with doping or alloying, in rutile, perovskites and MgO, where Al in rutile has only a sign, in r²SCAN+rVV10, PBEsol and the LDA: 7 changes are off by 132%, 122% and 136% of their mean size (mark 50%); the sign is right in 8, 5 and 7 of 10 (mark 80%). That misses. Scored again afterwards, with each polar cell's own permittivity: 7 changes are off by 62%, 72% and 63% of their mean size; the sign is right in 8, 6 and 7 of 10.", "Anatase's soft mode under strain, with no measurement on strained rutile, in r²SCAN+rVV10, PBEsol and the LDA: 3 changes are off by 113%, 121% and 62% of their mean size (mark 50%); the sign is right in 3, 3 and 3 of 3 (mark 100%). That misses.", "SrTiO₃'s permittivity between ±1 MV/cm at room temperature, from a fit that is probably extrapolated, and which of two directions in rutile a field lowers more, in r²SCAN+rVV10, PBEsol and the LDA: 1 value is off by 39%, 54% and 17%, or with signs 39%, 54% and 17% (mark 30%); the sign is right in 1, 1 and 1 of 1 (mark 100%). That misses.", "Undoped oxides' soft modes at room temperature, in r²SCAN+rVV10, PBEsol and the LDA: 11 values are off by a mean 17%, 27% and 15%, or with signs −14%, −27% and −9% (mark 15%). That misses.", "Lattice constants from rutile to RuO₂, IrO₂ and SnO₂, in r²SCAN+rVV10, PBEsol and the LDA: 6 changes are off by 10%, 17% and 16% of their mean size (mark 20%); the sign is right in 6, 6 and 6 of 6 (mark 100%). That passes.", "Undoped oxides' lattice constants at room temperature, in r²SCAN+rVV10, PBEsol and the LDA: 12 values are off by a mean 0.2%, 0.3% and 1.2%, or with signs −0.2%, −0.3% and −1.2% (mark 0.5%). That passes.", "Undoped oxides' optical permittivity, which for the first method is PBEsol's on its structure, in r²SCAN+rVV10, PBEsol and the LDA: 7 values are off by a mean 15%, 16% and 15%, or with signs 15%, 16% and 15% (mark 10%). That misses.", "Undoped oxides' gaps, mostly optical ones, in HSE06, the dielectric-dependent hybrid, r²SCAN+rVV10, PBEsol and the LDA: 18 values are off by a mean 8%, 6%, 29%, 42% and 40%, or with signs −2.6%, 3.0%, −29%, −42% and −40% (mark 10%); 11 changes are off by 38%, 20%, 38%, 48% and 43% of their mean size (mark 50%); the sign is right in 10, 11, 10, 9 and 10 of 11 (mark 80%). That passes.", "Undoped rutile TiO₂ is much too soft here. Its permittivity in r²SCAN+rVV10 is about 270 along a and 440 along c, against a measured 90 and 167 at room temperature, and 115 and 251 at 4 K (Samara and Peercy). So it probably turns polar too readily with strain or dopants. In PBEsol even the stress-free crystal distorts, by its vibration at (½, ½, ¼), which the real one doesn't.", "A ferroelectric cell's permittivity is that of one frozen domain. So a dopant or strain that makes it more polar can lower it here, and yet raise it at room temperature, by bringing the Curie point nearer. No such permittivity has a check against measurements.", "A finer k-mesh moved a soft mode's force constant by up to 0.1 eV/Å² in rutile, anatase and SrTiO₃, which is about 3% of a permittivity of 100, and 30% of one of 1,000. Equivalent axes can differ by as much. Four cases were repeated whole on finer meshes, which moved their gaps by under 1%.", "In the first 63 repeats in Quantum ESPRESSO, with other potentials, PBEsol's 1/ε differed by a median 3%. Soft crystals differed more: KTaO₃'s permittivity was about 330 here and 2,500 there, and BaO's 109 and 75.", "A doped cell is one arrangement, and not an average over them. So the arrangement, and the cell's shape, can decide the sign of a change, and of a trend with the share.", "The learned potential slightly favours polar forms. Of the first 135 cells that were searched again from another seed, two ended lower, by 1 and 4 meV per formula unit. "], "doubts": ["Some of these results are doubtful; see the notes after them."], "static_permittivity_normal_to_the_film": {"r²SCAN+rVV10": 107, "PBEsol": 80.5, "LDA": 96.2}, "static_permittivity_along_a_b_c": {"r²SCAN+rVV10": [82.3, 82.3, 154], "PBEsol": [63.1, 77.4, 225], "LDA": [83.0, 83.0, 193]}, "mean_static_permittivity": {"r²SCAN+rVV10": 106, "PBEsol": 122, "LDA": 120}, "principal_static_permittivities": {"r²SCAN+rVV10": [57.3, 107, 154], "PBEsol": [57.7, 80.9, 227], "LDA": [69.4, 96.2, 194]}, "optical_permittivity_along_a_b_c": {"PBEsol on the r²SCAN+rVV10 structure": [6.46, 6.46, 7.2], "PBEsol": [6.34, 6.34, 7.06], "LDA": [6.56, 6.56, 7.22]}, "normal to the film": {"static_permittivity's_numerical_range": {"r²SCAN+rVV10": [97.7, 123], "PBEsol": [76.8, 85.5], "LDA": [86.4, 114]}, "permittivity_between_fields_of_±1_MV_per_cm": {"r²SCAN+rVV10": 86.7, "PBEsol": 94.4, "LDA": 79.4}, "polarisation_gained_in_each_field_uC_per_cm2": {"r²SCAN+rVV10": [7.59, 7.59], "PBEsol": [6.19, 10.36], "LDA": [6.94, 6.94]}, "energy_stored_in_each_field_J_per_cm3": {"r²SCAN+rVV10": [3.49, 3.49], "PBEsol": [2.97, 2.93], "LDA": [3.22, 3.22]}}, "soft_mode_along_a_b_c_per_cm": {"r²SCAN+rVV10": [48, 48, 104], "PBEsol": [158, 56, 56], "LDA": [43, 43, 77]}, "its_share_of_the_ions'_permittivity": {"r²SCAN+rVV10": [0.22, 0.22, 0.14], "PBEsol": [0.12, 0.2, 0.12], "LDA": [0.2, 0.2, 0.12]}, "the_cell's_lowest_and_highest_optical_vibration_per_cm": {"PBEsol": [56, 804]}, "gap_eV": {"r²SCAN+rVV10": 2.58, "PBEsol": 2.27, "LDA": 2.21, "HSE06": 3.79, "dielectric-dependent hybrid": 3.59}, "dielectric-dependent_hybrid's_share_of_exact_exchange": 0.149, "space_group": {"r²SCAN+rVV10": "Cm, with a polar distortion", "PBEsol": "P1, with a polar distortion", "LDA": "Cm, with a polar distortion"}, "a_b_c_A": {"r²SCAN+rVV10": [4.616, 4.616, 3.201], "PBEsol": [4.624, 4.622, 3.211], "LDA": [4.575, 4.575, 3.192]}, "angles_deg": {"r²SCAN+rVV10": [90.0, 90.0, 94.0], "PBEsol": [90.0, 90.0, 94.5], "LDA": [90.0, 90.0, 94.3]}, "volume_per_formula_unit_A3": {"r²SCAN+rVV10": 34.02, "PBEsol": 34.21, "LDA": 33.31}, "mean_polar_shift_of_Ti_along_a_b_c_A": {"r²SCAN+rVV10": [0.021, -0.021, 0.123], "PBEsol": [0.028, -0.018, 0.142], "LDA": [0.015, -0.015, 0.155]}, "polarisation_of_the_ions'_shifts_by_formal_charges_uC_per_cm2": {"r²SCAN+rVV10": 20.7, "PBEsol": 23.7, "LDA": 27.0}, "as_a_film": {"normal_along_a_b_c": [0.71, 0.71, 0.0], "electrode's_a_c_A": {"r²SCAN+rVV10": [4.747, 3.201], "PBEsol": [4.769, 3.211], "LDA": [4.724, 3.192]}, "strain_of_a_c_that_sets_the_plane_percent": {"r²SCAN+rVV10": [2.63, 6.98], "PBEsol": [2.9, 7.74], "LDA": [2.95, 7.83]}, "mean_stress_in_the_plane_GPa": {"r²SCAN+rVV10": 13.8, "PBEsol": 13.5, "LDA": 15.4}, "energy_over_the_stress-free_cell_meV_per_formula_unit": {"r²SCAN+rVV10": 184.1, "PBEsol": 201.4, "LDA": 225.1}}, "what_explains_them_in_r²SCAN+rVV10": {"by_element": {"Ti": {"mean_bond_A": 1.937, "shortest_bond_A": 1.754, "coordination": 4.9, "largest_shift_A": 0.38, "mean_PBEsol_born_charge_along_a_b_c_e": [5.64, 5.64, 6.33]}, "Zr": {"mean_bond_A": 2.115, "shortest_bond_A": 2.094, "coordination": 6.0, "largest_shift_A": 0.07, "mean_PBEsol_born_charge_along_a_b_c_e": [6.04, 6.04, 7.34]}, "O": {"largest_shift_A": 0.21, "mean_PBEsol_born_charge_along_a_b_c_e": [-2.85, -2.85, -3.23]}}, "framework's_bonds": {"ideal": 48, "lost": 1, "new": 0}, "valence_edge": {"over_the_mean_potential_at_the_oxygen_cores_eV": 122.59, "elements'_shares": {"O": 1.0}}, "conduction_edge": {"over_the_mean_potential_at_the_oxygen_cores_eV": 125.17, "elements'_shares": {"Ti": 0.92, "O": 0.06}}}, "changes": {"from": "rutile TiO₂ with 1 Zr for Ti in 8 formula units, as a (110) film at 0% biaxial strain", "1000 over the static permittivity normal to the film": {"r²SCAN+rVV10": 3.4, "PBEsol": 7.9, "LDA": 3.0, "methods_agree_on_the_sign": "yes"}, "1000 over the mean static permittivity": {"r²SCAN+rVV10": 4.1, "PBEsol": 4.0, "LDA": 2.7, "methods_agree_on_the_sign": "yes"}, "the permittivity between fields of ±1 MV/cm normal to the film": {"r²SCAN+rVV10": -53.3, "PBEsol": -57.6, "LDA": -45.6, "methods_agree_on_the_sign": "yes"}, "the gap, in eV": {"r²SCAN+rVV10": 0.24, "PBEsol": 0.28, "LDA": 0.27, "HSE06": 0.26, "dielectric-dependent hybrid": 0.36, "methods_agree_on_the_sign": "yes"}}, "r²SCAN+rVV10_structure": {"cell_A": [[4.452, 4.452, 0.0], [4.775, -4.775, -0.001], [-4.613, 0.161, -6.402]], "fractional_positions": {"Ti": "0.3808 0.8387 0.7616; 0.8742 0.4116 0.7484; 0.2354 0.2167 0.4707; 0.6269 0.1541 0.2538; 0.9874 0.0114 0.9748; 0.7426 0.7770 0.4853; 0.4802 0.4424 0.9603", "Zr": "0.1273 0.6164 0.2545", "O": "0.3682 0.1735 0.7364; 0.3831 0.5757 0.7662; 0.0607 0.7441 0.5214; 0.4608 0.7441 0.5214; 0.1207 0.3000 0.2414; 0.1340 0.9339 0.2679; 0.1917 0.4894 0.9860; 0.8746 0.0648 0.7492; 0.8883 0.6898 0.7765; 0.5551 0.2687 0.5009; 0.9459 0.2687 0.5009; 0.6191 0.4287 0.2383; 0.3096 0.0041 0.0068; 0.6972 0.0041 0.0068; 0.6421 0.8528 0.2842; 0.7943 0.4894 0.9860"}}, "notes_on_the_results": {"doubts": ["The functionals end in different space groups, which adds to their differences.", "The dopants have one of several orientations to the film, the same at every strain. In the stress-free cell, PBEsol's permittivity is 223 normal to this plane, and 166 to 223 over the planes that are equivalent without dopants or distortions.", "In PBEsol a field of 1 MV/cm seems to switch the cell to another polarisation or form, which may even lie slightly lower, so the permittivity between the fields includes that jump, and may not be reversible.", "In r²SCAN+rVV10, PBEsol and the LDA the cell is polar, so its permittivity may be a frozen ferroelectric's, and far from that at room temperature."]}, "run_times": ["a search with the learned potential PET-MAD, 3 runs (12 to 24 atoms): 35 to 152 s each on 16 vCPUs (AMD EPYC, Intel Xeon).", "PBEsol relaxation in VASP, 7 runs (12 to 24 atoms): 206 to 460 s each on 16 vCPUs (AMD EPYC, Intel Xeon).", "PBEsol forces on displaced atoms in VASP, 20 runs (24 atoms): 577 to 2,038 s each on 16 vCPUs (AMD EPYC, Intel Xeon).", "r²SCAN+rVV10 relaxation in VASP, 4 runs (12 to 24 atoms): 706 to 1,413 s each on 16 vCPUs (AMD EPYC).", "PBEsol permittivity and Born charges by perturbation theory in VASP, 3 runs (24 atoms): 1,131 to 1,777 s each on 16 vCPUs (AMD EPYC, Intel Xeon).", "r²SCAN+rVV10 forces on displaced atoms in VASP, 9 runs (24 atoms): 425 to 947 s each on 16 vCPUs (AMD EPYC, Intel Xeon).", "r²SCAN+rVV10 relaxation under constant forces in VASP, 2 runs (24 atoms): 1,365 to 1,587 s each on 16 vCPUs (AMD EPYC).", "r²SCAN+rVV10 levels on a fine mesh in VASP (24 atoms): 540 s on 16 vCPUs (AMD EPYC).", "PBEsol relaxation under constant forces in VASP, 3 runs (24 atoms): 136 to 1,213 s each on 16 vCPUs (AMD EPYC, Intel Xeon).", "PBEsol levels on a fine mesh in VASP, 3 runs (24 atoms): 177 to 422 s each on 16 vCPUs (AMD EPYC, Intel Xeon).", "LDA relaxation in VASP, 3 runs (12 to 24 atoms): 389 to 656 s each on 16 vCPUs (AMD EPYC).", "LDA forces on displaced atoms in VASP, 7 runs (24 atoms): 389 to 1,530 s each on 16 vCPUs (AMD EPYC, Intel Xeon).", "LDA permittivity and Born charges by perturbation theory in VASP (24 atoms): 812 s on 16 vCPUs (AMD EPYC).", "LDA relaxation under constant forces in VASP (24 atoms): 747 s on 16 vCPUs (AMD EPYC).", "LDA levels on a fine mesh in VASP (24 atoms): 327 s on 16 vCPUs (Intel Xeon).", "HSE06 single point in VASP, 2 runs (24 atoms): 573 to 707 s each on 32 vCPUs (AMD EPYC).", "dielectric-dependent hybrid single point in VASP (24 atoms): 537 s on 32 vCPUs (AMD EPYC)."]}